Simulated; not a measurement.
{"series": "Capture at the (+2/+1) level of Al_C in diamond, alone and with a neighbouring defect", "what_changes": "the neighbour", "about": "These values are gathered from the members' own records, and the series may have further members that aren't given here. A pair of members is compared in the methods that have both. The methods disagree on it if two put it in opposite orders, each by more than any stated margin, and it's otherwise too close to tell if one is within that margin. Signs are counted likewise. A percentage is null where the mean size is within the margin. Agreement between methods doesn't show that they're right.", "quantities": [{"quantity": "the level above the valence band, in eV", "methods_and_checks": ["DFT, in supercells of 120 to 224 sites, with the screened hybrid HSE06, r²SCAN with 1/ε∞ of exact exchange (DD-r²SCAN), the middle-range hybrid HISS and plain r²SCAN. Each has its own band edges and its own curves, along the line between the two charges' minima. A small v is a vacancy. HSE06's levels passed their lab check, missing 55 measured ones, mostly in Si, Ge and GaN, by 0.13 eV on average (10% of the gap), while HISS's and r²SCAN's failed it. HSE06's differences within a host missed by 0.14 eV, nearly their own mean size, its only three in oxides were about 0.4 eV too shallow, and no gate oxide or silicon nitride was checked."], "members": [{"member": "Al_C–C_i", "note": "+1 is never the stable charge if another defect of the same atoms counts at +2. Its own record has further notes. In Al_C–C_i(+2), Al has left its site. In Al_C–C_i(+1), Al has left its site.", "HSE06": 1.34, "DD-r²SCAN": 1.55, "HISS": 1.67, "r²SCAN": 0.95}, {"member": "Al_C–As_C", "note": "Its own record has further notes.", "HSE06": 0.51, "DD-r²SCAN": 0.59, "HISS": 0.68, "r²SCAN": 0.13}], "agreement": {"margin": 0.03, "all methods": {"on_each_member's_sign": {"agree": 2, "disagree": 0}, "on_each_pair's_order": {"agree": 1, "disagree": 0}}, "DD-r²SCAN against HSE06": {"on_each_member's_sign": {"agree": 2, "disagree": 0}, "on_each_pair's_order": {"agree": 1, "disagree": 0}, "mean_difference": 0.145, "mean_absolute_difference_as_percent_of_the_mean_size": 15.7, "mean_absolute_difference_in_changes_between_members_as_percent_of_their_mean_size": 15.7}, "HISS against HSE06": {"on_each_member's_sign": {"agree": 2, "disagree": 0}, "on_each_pair's_order": {"agree": 1, "disagree": 0}, "mean_difference": 0.25, "mean_absolute_difference_as_percent_of_the_mean_size": 27.0, "mean_absolute_difference_in_changes_between_members_as_percent_of_their_mean_size": 19.3}, "r²SCAN against HSE06": {"on_each_member's_sign": {"agree": 2, "disagree": 0}, "on_each_pair's_order": {"agree": 1, "disagree": 0}, "mean_difference": -0.385, "mean_absolute_difference_as_percent_of_the_mean_size": 41.6, "mean_absolute_difference_in_changes_between_members_as_percent_of_their_mean_size": 1.2}}}, {"quantity": "the mean of the two charges' relaxation energies, in eV", "methods_and_checks": ["DFT, in supercells of 120 to 224 sites, with the screened hybrid HSE06, r²SCAN with 1/ε∞ of exact exchange (DD-r²SCAN), the middle-range hybrid HISS and plain r²SCAN. Each has its own band edges and its own curves, along the line between the two charges' minima. A small v is a vacancy. These missed their lab check: 20 in HSE06, mostly in GaN, were too large by 0.17 eV on average (53% of their mean), as an offset and not a factor, though changes within a host were good to 28%."], "members": [{"member": "Al_C–C_i", "note": "+1 is never the stable charge if another defect of the same atoms counts at +2. Its own record has further notes. In Al_C–C_i(+2), Al has left its site. In Al_C–C_i(+1), Al has left its site.", "HSE06": 0.45, "DD-r²SCAN": 0.47, "HISS": 0.51, "r²SCAN": 0.41}, {"member": "Al_C–As_C", "note": "Its own record has further notes.", "HSE06": 0.52, "DD-r²SCAN": 0.51, "HISS": 0.59, "r²SCAN": 0.43}], "agreement": {"margin": 0.03, "all methods": {"on_each_member's_sign": {"agree": 2, "disagree": 0}, "on_each_pair's_order": {"agree": 0, "disagree": 0, "too_close_to_tell": 1}}, "DD-r²SCAN against HSE06": {"on_each_member's_sign": {"agree": 2, "disagree": 0}, "on_each_pair's_order": {"agree": 1, "disagree": 0}, "mean_difference": 0.005, "mean_absolute_difference_as_percent_of_the_mean_size": 3.1, "mean_absolute_difference_in_changes_between_members_as_percent_of_their_mean_size": 42.9}, "HISS against HSE06": {"on_each_member's_sign": {"agree": 2, "disagree": 0}, "on_each_pair's_order": {"agree": 1, "disagree": 0}, "mean_difference": 0.065, "mean_absolute_difference_as_percent_of_the_mean_size": 13.4, "mean_absolute_difference_in_changes_between_members_as_percent_of_their_mean_size": 14.3}, "r²SCAN against HSE06": {"on_each_member's_sign": {"agree": 2, "disagree": 0}, "on_each_pair's_order": {"agree": 0, "disagree": 0, "too_close_to_tell": 1}, "mean_difference": -0.065, "mean_absolute_difference_as_percent_of_the_mean_size": 13.4, "mean_absolute_difference_in_changes_between_members_as_percent_of_their_mean_size": 71.4}}}, {"quantity": "the classical barrier to capturing a hole, in eV, where the level is in the gap and the curves give one under 2.5", "methods_and_checks": ["DFT, in supercells of 120 to 224 sites, with the screened hybrid HSE06, r²SCAN with 1/ε∞ of exact exchange (DD-r²SCAN), the middle-range hybrid HISS and plain r²SCAN. Each has its own band edges and its own curves, along the line between the two charges' minima. A small v is a vacancy. These missed their lab check: half of 16 in HSE06 were 0.12 to 2.3 eV where the measured activation energy is under 0.09, so a high one doesn't show that the real capture is slow."], "members": [{"member": "Al_C–C_i", "note": "+1 is never the stable charge if another defect of the same atoms counts at +2. Its own record has further notes. In Al_C–C_i(+2), Al has left its site. In Al_C–C_i(+1), Al has left its site."}, {"member": "Al_C–As_C", "note": "Its own record has further notes.", "HSE06": 0.0, "DD-r²SCAN": 0.01, "HISS": 0.01, "r²SCAN": 0.05}]}]}